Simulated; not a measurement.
{"formula": "CaBi6O4(PO4)4", "space_group": "P-1", "property": "refractive index and optical absorption", "method": {"name": "r²SCAN with spin–orbit coupling, by independent particles, with the shift that would give HSE06's gap without the coupling, and without excitons, local fields or phonons", "program": "dft", "known_error": "In our tests it missed 15 measured gaps of compounds of Tl, Pb or Bi by 0.4 eV on average, mostly too low, and eight refractive indices were 4% too high."}, "notes": ["Each transition is smeared by 0.1 eV, which limits how well an onset is placed.", "The remaining notes are on the crystal's structure and ground state.", "With spin–orbit coupling a gap in r²SCAN is usually too narrow, so it needn't be nearer the real one than the gap without."], "values": {"refractive_index_at_long_wavelengths": 2.06, "electronic_permittivity": 4.23, "refractive_index_at_589_nm": 2.12, "refractive_index_at_589_nm_by_polarisation": {"at 28° from b": 2.08, "at 62° from a": 2.13, "at 25° from c": 2.14}, "birefringence_at_long_wavelengths": 0.057, "birefringence_at_589_nm": 0.065, "abbe_number": 25, "onset_of_direct_absorption_at_1_per_μm_eV": 4.46, "onset_above_band_gap_eV": 0.07, "onset_of_direct_absorption_at_10_per_μm_eV": 4.65, "direct_absorption_at_589_nm_per_μm": 0, "efficiency_of_an_ideal_solar_cell_0.5_μm_thick_by_direct_absorption_percent": 0.0}, "structure": {"cell": {"a": 6.913, "b": 7.587, "c": 9.232, "alpha": 107.04, "beta": 93.77, "gamma": 112.47}, "sites": [["Ca", "1a", 0, 0, 0], ["Bi", "2i", 0.1895, 0.6973, 0.6748], ["Bi", "2i", 0.3372, 0.1327, 0.5123], ["Bi", "2i", 0.4315, 0.788, 0.0823], ["P", "2i", 0.0513, 0.2665, 0.7621], ["P", "2i", 0.3391, 0.3893, 0.2522], ["O", "2i", 0.0542, 0.7967, 0.4095], ["O", "2i", 0.1104, 0.8298, 0.146], ["O", "2i", 0.1205, 0.2432, 0.2692], ["O", "2i", 0.1491, 0.5008, 0.834], ["O", "2i", 0.225, 0.1846, 0.7603], ["O", "2i", 0.3192, 0.9079, 0.9015], ["O", "2i", 0.3446, 0.3136, 0.0794], ["O", "2i", 0.3589, 0.6086, 0.3078], ["O", "2i", 0.4472, 0.9713, 0.6349], ["O", "2i", 0.4798, 0.6212, 0.6483]], "relaxed_in": "r²SCAN", "starting_structure": "a measured one from the Crystallography Open Database"}, "ground_state": {"method": "r²SCAN", "program": "dft", "energy_above_hull_meV_per_atom": 0, "magnetic_order": "none"}, "notes_on_the_results": {"notes": ["Every transition is moved up by 0.79 eV, which without the coupling would make the least direct gap 4.98 eV, as in HSE06. The coupling narrows r²SCAN's least direct gap by 0.52 eV, to 3.67 eV, which the shift makes 4.46 eV. It narrows r²SCAN's band gap by 0.54 eV, and the same change turns the 4.94 eV in HSE06 into 4.40 eV.", "All polarisations reach 1 per μm together, at 4.46 eV.", "Up to 11 eV, the mean ε₂, smoothed, has peaks of 4.6 at 5.9 eV and 4.9 at 8.4 eV.", "Without the coupling, by the same functional and shift, absorption would reach 1 per μm at 4.98 eV, which is 0.04 eV above its band gap of 4.94 eV; the spread between polarisations would be 0.08 eV; the index at 589 nm would be 2.06; the Abbe number would be 31.8; a film's efficiency would be 0.0%.", "The remaining notes are on the crystal's structure and ground state.", "Without spin–orbit coupling, a wide gap in r²SCAN of an oxide of Bi is typically within about 10% of the measured edge of absorption."]}, "run_times": {"this_property": ["r²SCAN single point (31 atoms, 24 k-points): 16 s on 16 vCPUs (AMD EPYC).", "HSE06 single point with band energies (31 atoms, 18 k-points, bands at 6 k-points): 38 s on 16 vCPUs (AMD EPYC).", "r²SCAN+SOC single point with band energies (31 atoms, 24 k-points, with a search for the band edges over many further k-points): 36 s on 16 vCPUs (AMD EPYC).", "r²SCAN+SOC single point with independent-particle optics (31 atoms, 36 k-points, 288-point k-mesh for the optics, 192 empty bands): 39 min on 32 vCPUs (AMD EPYC).", "r²SCAN single point with independent-particle optics, 2 runs (31 atoms, 96 empty bands): 2.9 min (36 k-points, 288-point k-mesh for the optics) and 7.8 min (48 k-points) on 16 vCPUs (AMD EPYC).", "Together these used 24 vCPU-hours."]}}